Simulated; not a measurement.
{"formula": "InS", "space_group": "Pnnm", "property": "dielectric response", "method": {"name": "r²SCAN perturbation theory, at 0 K", "program": "dft", "known_error": "In our tests against measurements, in r²SCAN, electronic permittivities of main-group and closed-shell compounds were typically 4% too high (65 crystals), and static ones under 20 were 4% off (85, mostly measured at room temperature)."}, "notes": ["The indices and the reflectance, at normal incidence, hold well below the gap and above the vibrations, and the polarisability is by Clausius and Mossotti's relation. A single permittivity is a mean over directions, and the single index and the reflectance follow from the mean electronic permittivity. The principal indices are listed lowest first, and the birefringence is their spread.", "Tensors have x along a and y in the plane of a and b, and a Born tensor is that of the atom at its site's listed position, with a row for each direction of the field.", "The listed frequencies are harmonic, at Γ and transverse, with each degenerate set given once. Stability away from Γ wasn't calculated.", "The remaining notes are on the crystal's structure and ground state.", "The gap in r²SCAN is typically 20 to 30% too narrow, by our tests."], "values": {"static_permittivity": 13.6, "electronic_permittivity": 7.84, "ionic_permittivity": 5.79, "refractive_index": 2.8, "principal_refractive_indices": [2.616, 2.683, 3.08], "birefringence": 0.464, "reflectance_below_the_gap": 0.224, "electronic_polarisability_Å3_per_formula_unit": 8.25, "static_permittivity_tensor": [[12.7, 0, 0], [0, 15.4, 0], [0, 0, 12.8]], "electronic_permittivity_tensor": [[6.84, 0, 0], [0, 9.49, 0], [0, 0, 7.2]], "born_charges_e": [{"site": "In", "mean": 2.57, "tensor": [[2.27, -0.62, 0], [0.33, 2.72, 0], [0, 0, 2.72]]}, {"site": "S", "mean": -2.57, "tensor": [[-2.27, 0.67, 0], [0.61, -2.72, 0], [0, 0, -2.72]]}], "infrared_active_frequencies_cm-1": [84, 98, 194, 223, 229, 285, 289], "permittivity_that_each_adds": [0.38, 0.66, 0.87, 1.0, 1.86, 0.6, 0.41], "other_optical_frequencies_cm-1": [41, 58, 68, 72, 99, 146, 155, 221, 227, 246, 273, 275, 312, 338], "highest_polar_longitudinal_frequency_cm-1": 322}, "measured": ["Measured: highest zone-centre phonon 317.6 cm⁻¹ (single crystal, 300 K, Raman scattering)."], "structure": {"cell": {"a": 4.707, "b": 10.658, "c": 3.963}, "sites": [["In", "4g", 0.124, 0.1194, 0], ["S", "4g", 0.042, 0.6553, 0]], "relaxed_in": "r²SCAN", "starting_structure": "a calculated one from the Materials Project"}, "ground_state": {"method": "r²SCAN", "program": "dft", "energy_above_hull_meV_per_atom": 0, "magnetic_order": "none"}, "notes_on_the_results": {"notes": ["Of the 5.79 that the ions add to the mean permittivity, 1.86 comes from the vibration at 229 cm⁻¹ (kinetic energy 78% S and 22% In), 1.00 from that at 223 cm⁻¹ (75% S and 25% In) and 0.87 from that at 194 cm⁻¹ (69% S and 31% In). The lowest vibration that adds 0.1 or more is at 84 cm⁻¹ (88% In and 12% S), and adds 0.38. The polar vibrations' mean frequency, weighted by what each adds and taken over inverse squares, is 164 cm⁻¹.", "The lowest optical vibration's kinetic energy is 81% In and 19% S, and the highest one's 79% S and 21% In.", "The structure's symmetry forbids piezoelectricity.", "The remaining notes are on the crystal's structure and ground state.", "The crystal's relaxation began in space group P2_1/c with 8 atoms in the primitive cell, and ended within 0.03 Å of the higher symmetry of space group Pnnm."]}, "run_times": {"this_property": ["r²SCAN DFPT Γ-point phonons, permittivity and Born charges with their ground state (8 atoms, 80 k-points, 320-point k-mesh for the field's response in a reduced basis): 2.2 min on 16 vCPUs (AMD EPYC)."]}}